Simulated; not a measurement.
{"formula": "GeIBr", "space_group": "P3m1", "property": "band gap", "method": {"name": "HSE06, without phonons or spin–orbit coupling, but for the values that name the coupling", "program": "dft", "known_error": "In our tests on 31 oxides and halides of Zn, Cd, Ga, In, Ge, Sn or Sb, HSE06's gap was nearly always narrower than the measured one, by 0.55 eV on average."}, "notes": ["HSE06's band edges were sought on its k-mesh, at points where the ground state's bands lie at or near their edges, and where its own levels pointed to a narrower gap. So a place that symmetry doesn't fix is usually taken from those bands, and is only rough.", "The change that spin–orbit coupling makes to the gap is from HSE06 made self-consistent with it.", "Coordinates of k are in the reciprocal axes of the conventional cell."], "structure": {"cell": {"a": 4.116, "c": 6.577}, "sites": [["Ge", "1a", 0, 0, 0], ["I", "1b", "1/3", "2/3", 0.2723], ["Br", "1c", "2/3", "1/3", 0.7639]], "relaxed_in": "r²SCAN+rVV10", "starting_structure": "a calculated one from the Open Quantum Materials Database"}, "values": {"band_gap_eV": 2.81, "gap_type": "indirect", "valence_top_at": "near k = (0.07, 0.03, 0.48)", "conduction_bottom_at": "A", "least_direct_gap_eV": 2.84, "least_direct_gap_at": "A", "band_gap_with_spin_orbit_eV": 2.64, "least_direct_gap_with_spin_orbit_eV": 2.69}, "ground_state": {"method": "r²SCAN+rVV10", "program": "dft", "energy_above_hull_meV_per_atom": 10, "band_gap_eV": 2.36, "band_gap_with_spin_orbit_eV": 2.22, "magnetic_order": "none"}, "notes_on_the_results": {"notes": ["At their nearest, the two edges' k-points lie 0.16 Å⁻¹ apart."]}, "run_times": {"this_property": ["HSE06 single point with band energies, 2 runs (3 atoms): 9 s (48 k-points, bands at 4 k-points) and 15 s (144 k-points, bands at 3 k-points) on 16 vCPUs (AMD EPYC).", "HSE06+SOC single point with band energies (3 atoms, 48 k-points, bands at 4 k-points): 57 s on 16 vCPUs (AMD EPYC).", "Together these used 22 vCPU-minutes."]}}